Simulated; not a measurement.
{"defect": "interstitial O", "place": "9.9 Å from the electrode's outer plane at interface 2, in the monoclinic HfO₂", "stack": "monoclinic HfO₂(010) between TiN(001) electrodes with 7.5 more O per nm²", "series": ["Interstitial O, in a stack of monoclinic HfO₂(010) between TiN(001) electrodes with 7.5 more O per nm², by its depth", "Interstitials in the middle of the oxide, in a stack of monoclinic HfO₂(010) between TiN(001) electrodes with 7.5 more O per nm², by the element", "Interstitial O in the middle of the oxide, for monoclinic HfO₂ between electrodes, by the electrode"], "model": "The clean cell has 304 atoms and an area of 107 Å², with sides of 10.6 and 10.7 Å. It repeats the electrode and the oxide with no vacuum, so it's a shorted capacitor with two interfaces, whose outer planes of metal are 21.9 Å apart. The electrode is 5 atomic planes of rock-salt TiN(001). It's strained by +2.5% and −3.0% in the plane, to fit the oxide, which has r²SCAN's lattice. The oxide has 8 O atoms beyond its formula for each interface. From interface 1 to 2, its planes of 8 cations have 16, 16, 16, 16, 16, 16, 16 and 16 O atoms before, between and after them. The learned potential PET-MAD annealed its faces from 2200 K, with springs that kept the electrode whole and the layers from mixing. r²SCAN took the lowest of 3 such stacks, tried 14 local disturbances on it (none of the last round lowered it by over 0.06 eV), and relaxed its atoms and period. It is one model, and a real interface has many structures.", "method": "Plane-wave PAW DFT, with waves that fade out about a cutoff of 510 eV and end at 561, a shifted 2×2×1 k-mesh and 0.2 eV of Gaussian smearing, extrapolated to none. The meta-GGA r²SCAN and the screened hybrid HSE06 each relaxed all the atoms, and the meta-GGA LAK is a single point on r²SCAN's structures. Each functional's last run had a search for lower electronic states, and a free spin unless a note says otherwise. A hybrid gives the oxide the widest gap of these, and is the least suited to the metal. The learned potential PET-MAD relaxed 28 starts at this site. r²SCAN relaxed 3 of the resulting forms, and then the lowest with its ions moved as for a higher and a lower charge. HSE06 began from r²SCAN's lowest, from any near rival of another charge, and with those moves if a level lay near the Fermi level. Before r²SCAN's lowest form was chosen, another learned potential relaxed 64 distortions of the best so far, and r²SCAN relaxed 3 of the new forms that it gave. The lattice is the clean stack's. Every formation energy includes r²SCAN's step to a 4×4×1 mesh, which is +0.07 eV. The oxide's band edges are its bulk's in the same functional, lined up by the potential at its inner atoms. The cell is neutral, so any charge on the defect comes from the electrodes, whose Fermi level sets it. Every value is for this cell's 9.4 × 10¹³ defects per cm², with no correction to a lone defect. Inside the oxide that density favours smaller charges, lowers a positive defect's levels and raises a negative one's. No value has vibrations or temperature.", "known_errors": "Against 10 measured barriers for electrons, in stacks with stoichiometric interfaces, HSE06 was 1.34 eV off on average (42% of their size), mostly too low. That failed our check, as it did no better between like cases than predicting no change. Against 8 measured barriers for electrons, in stacks with oxidised interfaces, HSE06 was 0.80 eV off on average (25% of their size), mostly too low. That failed our check, as it did no better between like cases than predicting no change. A defect's shift of the barrier had the measured sign in 9 of 9 cases in HSE06, as a median over sites, though 7 of those medians were under 0.1 eV. No formation energy or size of a shift was checked. Where this model's barriers differ from a real gate's, a defect inside the oxide can take another charge there, and its energy differs by about its charge times that. In r²SCAN, doubling the cell's area (at one k-point) lowered the formation energies of charged defects inside the oxide by 0.07 to 0.21 eV in HfO₂ (four cases, averaging 3.5% of their mean size) and by 0.4 to 0.5 eV in SiO₂ (three, 23%). It moved two in amorphous Al₂O₃ by −0.1 and +0.7 eV, the second of which had rebuilt the small cell's glass, and two at an interface by up to 0.06 eV. A harder search, from other random starts, agreed within 0.02 eV in 22 of 23 sampled cases, and lowered one O vacancy in a glass by 1.4 eV (23%). Both used only PET-MAD. Further starts from another learned potential lowered 5 of 50 cases by over 0.1 eV, by a median of 0.4 eV (19%) and up to 4.8, and the method says whether this case had those. No search annealed, so a lower form can still be missed, above all in a glass.", "notes": ["By a continuum model that is good to about a factor of two, with a charge of −2 its periodic copies raise the formation energy by roughly 0.4 eV, against a lone defect's between the same electrodes.", "In HSE06 the spins of far atoms differ from the clean stack's, which adds noise to that energy.", "Only places within 3 to 4 Å of one void were tried."], "conventions": "A formation energy exchanges atoms with O₂ molecules. Edges and peaks count from the Fermi level, and the near atoms' places from the defect, with z rising through the oxide from interface 1 to 2. The barrier runs from the Fermi level to the oxide's conduction edge, and HSE06's is for its own relaxed stack. The bands' shift fades towards a far electrode because the two are shorted. A peak is one in the density of Kohn–Sham states on the oxide's atoms near the defect, between −5 and +2.8 eV, and isn't a charge transition level. An orbital of both spins that lay wholly on those atoms would count as two states. The defect's charge state counts from the clean site, and is inferred from the count of electrons, the spin and the electrode's gain of Bader electrons, where those agree. Other charge states are given if they were found within 0.7 eV in r²SCAN, or 0.35 in HSE06. The electrode's gain is a tenth to four fifths of the charge, since the oxide's polarisation offsets part of it, and its outer layer can take part.", "formation_energy_eV": {"HSE06": -0.03, "LAK": -0.11, "r²SCAN": -0.12}, "inferred_charge_state": {"HSE06": "−2", "LAK": "−2", "r²SCAN": "−2"}, "electron_barrier_of_the_clean_interface_eV": {"HSE06": 2.16, "LAK": 2.04, "r²SCAN": 1.93}, "agreement_of_the_functionals": {"formation_energy": "within 0.05 eV of zero in some, with a spread of 0.09 eV"}, "relaxed_structure": {"HSE06": {"bonds_angstrom": {"O305": {"Hf207": 2.07, "Hf232": 2.11, "Hf228": 2.13, "Hf204": 2.71}}, "new_bonds_between_host_atoms_angstrom": {"O224–Hf227": 2.14}, "broken_bonds_angstrom": {"O224–Hf228": 3.27}, "largest_move_of_a_host_atom_angstrom": {"within 5 Å": 1.47, "beyond": 0.2}, "near_atoms_angstrom": {"O305": [0.0, 0.0, 0.0], "Hf207": [1.57, -1.12, -0.77], "Hf232": [0.77, 1.2, 1.56], "Hf228": [-1.18, -1.29, 1.21], "O224": [1.98, -0.42, 1.19], "O212": [-2.37, -0.16, 0.01], "O216": [-0.73, 2.46, 0.18], "O236": [-0.99, 0.36, 2.41], "O213": [0.1, -2.63, 0.22], "O199": [1.64, 0.5, -2.03], "Hf204": [-1.97, 1.43, -1.2], "O188": [-1.08, 0.47, -2.76], "O219": [1.95, 2.37, 0.19], "O195": [0.26, -2.13, -2.32], "O243": [0.26, -2.13, 2.8], "O211": [3.57, -0.32, -0.57], "O218": [-2.57, -2.64, 0.25]}}, "r²SCAN": {"bonds_angstrom": {"O305": {"Hf207": 2.08, "Hf232": 2.13, "Hf228": 2.14, "Hf204": 2.66}}, "new_bonds_between_host_atoms_angstrom": {"O224–Hf227": 2.16}, "broken_bonds_angstrom": {"O224–Hf228": 3.25}, "largest_move_of_a_host_atom_angstrom": {"within 5 Å": 1.44, "beyond": 0.21}}}, "other_minima_without_the_electronic_search": {"r²SCAN": [{"eV_higher": 0.31, "bonded_to": "three Hf"}, {"eV_higher": 1.89, "bonded_to": "three Hf and one O"}]}, "electrons": {"HSE06": {"oxide_edges_nearest_the_defect_in_the_clean_stack_eV": {"valence": -3.52, "conduction": 2.16}, "those_edges_as_the_layer_of_defects_shifts_them_eV": {"valence": -2.82, "conduction": 2.86}, "peaks_that_it_adds_in_that_gap": [{"eV": -2.48, "state": "filled", "states_on_the_near_atoms": 3.2, "mostly_on": ["O224", "O305", "O211", "O212"]}], "bader_electrons_gained_by_the_electrode": -0.77, "bader_charges": {"O305": -1.34, "Hf207": 2.75, "Hf232": 2.76, "Hf228": 2.75, "Hf204": 2.79}, "their_changes_from_the_clean_stack": {"Hf207": -0.02, "Hf232": -0.01, "Hf228": -0.02, "Hf204": 0.02}, "spin_on_the_near_atoms_muB": 0.0, "shift_of_the_oxide's_bands_eV_by_distance_from_that_interface": {"4 Å": 0.35, "7 Å": 0.62, "11 Å": 0.69, "15 Å": 0.46, "18 Å": 0.25}}, "LAK": {"oxide_edges_nearest_the_defect_in_the_clean_stack_eV": {"valence": -2.76, "conduction": 2.04}, "those_edges_as_the_layer_of_defects_shifts_them_eV": {"valence": -2.08, "conduction": 2.73}, "peaks_that_it_adds_in_that_gap": [{"eV": -1.74, "state": "filled", "states_on_the_near_atoms": 3.2, "mostly_on": ["O224", "O305", "O211", "O212"]}], "bader_electrons_gained_by_the_electrode": -0.7, "bader_charges": {"O305": -1.35, "Hf207": 2.76, "Hf232": 2.77, "Hf228": 2.76, "Hf204": 2.79}, "their_changes_from_the_clean_stack": {"Hf207": -0.02, "Hf232": -0.01, "Hf228": -0.02, "Hf204": 0.01}, "spin_on_the_near_atoms_muB": 0.0, "shift_of_the_oxide's_bands_eV_by_distance_from_that_interface": {"4 Å": 0.34, "7 Å": 0.6, "11 Å": 0.67, "15 Å": 0.44, "18 Å": 0.23}}, "r²SCAN": {"oxide_edges_nearest_the_defect_in_the_clean_stack_eV": {"valence": -2.65, "conduction": 1.93}, "those_edges_as_the_layer_of_defects_shifts_them_eV": {"valence": -1.99, "conduction": 2.6}, "peaks_that_it_adds_in_that_gap": [{"eV": -1.66, "state": "filled", "states_on_the_near_atoms": 3.2, "mostly_on": ["O224", "O305", "O211", "O212"]}], "bader_electrons_gained_by_the_electrode": -0.68, "bader_charges": {"O305": -1.32, "Hf207": 2.71, "Hf232": 2.72, "Hf228": 2.71, "Hf204": 2.75}, "their_changes_from_the_clean_stack": {"Hf207": -0.02, "Hf232": -0.01, "Hf228": -0.02, "Hf204": 0.02}, "spin_on_the_near_atoms_muB": 0.0, "shift_of_the_oxide's_bands_eV_by_distance_from_that_interface": {"4 Å": 0.33, "7 Å": 0.58, "11 Å": 0.65, "15 Å": 0.43, "18 Å": 0.23}}}, "run_times": ["search of the defect's forms with the learned potential PET-MAD (305 atoms): 459 s on 16 vCPUs (Intel Xeon).", "relaxation with r²SCAN (304 atoms): 142 s on 16 vCPUs (AMD EPYC).", "single point with r²SCAN, 3 runs (304 to 305 atoms): 328 to 1,453 s each on 32 vCPUs (AMD EPYC, Intel Xeon).", "relaxation with r²SCAN, 8 runs (305 atoms): 390 to 2,654 s each on 32 vCPUs (AMD EPYC, AMD EPYC 9755, Intel Xeon).", "relaxations with a learned potential, and not DFT (305 atoms): 15 s on one shared H100.", "single point with r²SCAN (305 atoms): 20 s on one H100.", "single point with HSE06, 2 runs (304 atoms): 528 to 545 s each on one H200.", "relaxation with HSE06 (304 atoms): 57 s on one H200.", "relaxation with HSE06 (305 atoms): 526 s on one H100.", "single point with HSE06 (305 atoms): 336 s on one H100.", "single point with LAK (304 atoms): 719 s on 32 vCPUs (AMD EPYC).", "single point with LAK (305 atoms): 58 s on one H100."]}